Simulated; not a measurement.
{"formula": "SmCuO2", "space_group": "R-3m", "property": "lattice thermal conductivity", "of": {"temperature_K": 600}, "method": {"name": "the phonons' Boltzmann equation with three-phonon, four-phonon and isotope scattering, and wave-like tunnelling between branches, on forces from r²SCAN", "program": "Our DFT code, phono3py 4.13 and FourPhonon 1.3, with our own scripts for the force constants", "known_error": "In our test of r²SCAN near 300 K on 7 crystals with such strongly damped phonons, it was typically a factor of 1.4 from the measured value, and mostly too low."}, "notes": ["The conductivity is a mean over directions, for the perfect lattice as it is at 0 K, whether or not that survives to this temperature.", "The force constants were fitted to the forces in 108 randomly displaced supercells, with Born charges found by perturbation theory in our DFT code with r²SCAN.", "The strongest bonds set the cubic forces' share, which says little of a loosely held atom.", "The carriers' medians are weighted by the heat that each mode carries, and that of the free path needn't be the product of the other two. These medians follow whichever modes still carry the heat, so more scattering can raise them.", "Branches are counted from the lowest at each wavevector.", "The phonons' mesh has 3,249 wavevectors, and a listed mode's share of the heat is that of all its equivalent wavevectors together. The modes nearest Γ also stand for the longer waves that the mesh misses, so their shares, and those of the lowest frequencies, depend on the mesh. The four-phonon rates are sampled at random, so the lifetime and share of a mode that is scattered mostly that way can be far off.", "Tunnelling between branches is in the conductivity, and is left out of the shares of the heat and of the medians.", "The 4f levels of Sm, which scatter phonons and hold heat in a real crystal, are left out.", "Wavevectors q are in the reciprocal axes of the conventional cell.", "Our tests of these vibrations against measurement had no crystal with a partly filled 4f shell in the core.", "The remaining notes are on the crystal's structure and ground state.", "Sm is calculated as trivalent, with its 4f electrons held in the core, so their moment and levels are left out. Its PAW file is pslibrary's, regenerated with an added f projector that was set by agreement with VASP.", "r²SCAN binds monovalent Cu in oxides too weakly against divalent Cu and the metal, by about 0.1 eV for each Cu atom in our test against measurement. So it makes Cu₂O unstable against CuO and Cu, though the real one is stable. Sm's empty 4f level may really lie below the conduction band, and narrow the gap.", "r²SCAN puts Cu's and Ag's filled d levels too high, so such a compound's gap is typically 0.8 to 1.5 eV too narrow, and can close."], "caution": "Some of these results are doubtful; see the notes after them.", "values": {"conductivity_W_per_m_K": 4.8, "conductivity_by_axis_W_per_m_K": {"a": 4.9, "b": 4.9, "c": 4.7}, "isotopically_pure_conductivity_W_per_m_K": 4.9, "conductivity_in_100_nm_grains_W_per_m_K": 3.2, "conductivity_by_axis_within_one_100_nm_grain_W_per_m_K": {"a": 3.1, "b": 3.1, "c": 3.2}, "frequency_below_which_heat_is_carried_in_100_nm_grains_cm-1": {"50%": 58, "90%": 168}, "percent_of_heat_by_the_lowest_three_branches_in_100_nm_grains": 72, "lattice_thermal_diffusivity_mm2_per_s": 2.0, "isochoric_heat_capacity_MJ_per_m3_K": 2.38, "heat_carriers": {"median_free_path_nm": 33, "median_speed_km_per_s": 2.9, "median_lifetime_ps": 10, "percent_of_heat_capacity_that_carries_half_the_heat": 0.76}, "frequency_below_which_heat_is_carried_cm-1": {"50%": 42, "90%": 145}, "percent_of_heat_by_frequency_cm-1": {"0 to 20": 11, "20 to 40": 34, "40 to 60": 24, "60 to 80": 8, "80 to 100": 4, "100 to 120": 4, "120 to 140": 4, "140 to 160": 3, "160 to 180": 2, "180 to 200": 1, "over 200": 5}, "percent_of_heat_by_branch": {"1": 26, "2": 39, "3": 16, "4": 4, "5": 9, "6": 1, "7 to 12": 4}, "modes_that_carry_the_most_heat": [{"branch": 3, "at": "q = (1/19, 0, 0)", "equivalent_wavevectors": 6, "frequency_cm-1": 30, "speed_km_per_s": 5.2, "lifetime_ps": 71, "percent_of_heat": 8.0}, {"branch": 2, "at": "q = (1/19, 0, 0)", "equivalent_wavevectors": 6, "frequency_cm-1": 16, "speed_km_per_s": 2.9, "lifetime_ps": 140, "percent_of_heat": 4.8}, {"branch": 3, "at": "q = (0, 0, 1/3)", "equivalent_wavevectors": 2, "frequency_cm-1": 42, "speed_km_per_s": 6.3, "lifetime_ps": 55, "percent_of_heat": 4.1}, {"branch": 2, "at": "q = (1/19, 0, 1/3)", "equivalent_wavevectors": 6, "frequency_cm-1": 26, "speed_km_per_s": 3.4, "lifetime_ps": 72, "percent_of_heat": 3.6}, {"branch": 2, "at": "q = (1/19, 1/19, 1/3)", "equivalent_wavevectors": 12, "frequency_cm-1": 34, "speed_km_per_s": 3.5, "lifetime_ps": 40, "percent_of_heat": 3.2}, {"branch": 2, "at": "q = (0, 1/19, 1/3)", "equivalent_wavevectors": 6, "frequency_cm-1": 26, "speed_km_per_s": 3.3, "lifetime_ps": 54, "percent_of_heat": 2.5}, {"branch": 1, "at": "q = (1/19, 0, 1/3)", "equivalent_wavevectors": 6, "frequency_cm-1": 20, "speed_km_per_s": 2.7, "lifetime_ps": 57, "percent_of_heat": 1.8}, {"branch": 2, "at": "q = (2/19, 0, 1/3)", "equivalent_wavevectors": 6, "frequency_cm-1": 36, "speed_km_per_s": 3.7, "lifetime_ps": 39, "percent_of_heat": 1.7}], "heat_capacity_weighted_anharmonic_linewidth_percent_of_frequency": 7.1, "cubic_forces_at_classical_thermal_displacements_percent_of_harmonic": 29, "four_phonon_percent_of_heat_carrying_phonons_scattering": 34, "tunnelling_percent_of_conductivity": 4}, "structure": {"cell": {"a": 3.664, "c": 17.006}, "sites": [["Sm", "3a", 0, 0, 0], ["Cu", "3b", 0, 0, 0.5], ["O", "6c", 0, 0, 0.3941]], "relaxed_in": "r²SCAN", "starting_structure": "a measured one from the Crystallography Open Database"}, "ground_state": {"method": "r²SCAN", "program": "our DFT code", "energy_above_hull_meV_per_atom": 35, "magnetic_order_without_4f_moments": "none"}, "notes_on_the_results": {"notes": ["The conductivity would be 70% higher without four-phonon scattering, and 2% lower in the relaxation-time approximation. The rise without four-phonon scattering is more than those collisions' share suggests, partly since it rests on modes with little other scattering, which are sampled coarsely.", "Our own correction for the longest sound waves, which phono3py's mesh samples poorly, gives 11% of the conductivity.", "The grains' walls are taken to scatter every phonon. The conductivity in grains includes 0.22 W/(m K) of tunnelling, which was calculated again with the walls' scattering added to the modes' widths. The values by axis within one grain include tunnelling.", "Tunnelling isn't calculated again for the mean values without four-phonon scattering and with one isotope of each element, but is held at 0.22 W/(m K).", "By the fitted force constants, the lowest optical mode at Γ is 114 cm⁻¹, moving the atoms mostly perpendicular to c, with 71% of its kinetic energy on Cu and 29% on Sm; and the lowest mode of the waves that double the cell, at q = (0, 1/2, 1), is 18 cm⁻¹, with 66% of its kinetic energy on Sm and 27% on Cu. Under 40 cm⁻¹ the fit can be off by tens of cm⁻¹, and can hide a weak instability. A mode can be low because its atoms are heavy, so these shares needn't show which atom is held most loosely.", "At 600 K its phonons are strongly damped. Heat then also shifts their frequencies, which is left out, and can change the value by a third or more.", "A separate calculation of its harmonic spectrum, by frozen waves, found no imaginary mode at its own wavevectors."]}, "run_times": {"this_property": ["Drawing of randomly displaced supercells: 1 s on 4 vCPUs (AMD EPYC).", "Our DFT code, r²SCAN single point, 108 runs: from 4 s (16 atoms, 2×2×2 k-mesh) to 21 s (32 atoms, 2×2×2 k-mesh) on 4 vCPUs (AMD EPYC), summing to 21 min.", "Our DFT code, r²SCAN single point, 4 runs (32 atoms, 18 k-points): 12 to 13 s each on 16 vCPUs (AMD EPYC), summing to 50 s.", "Our DFT code, r²SCAN DFPT permittivity and Born charges with their ground state (4 atoms, 256 k-points, 256-point k-mesh for the field's response in a reduced basis, 1,176-point k-mesh for the sum of the electric susceptibility): 60 s on 4 vCPUs (AMD EPYC).", "phono3py and FourPhonon, phonon Boltzmann transport with three-phonon scattering and randomly sampled four-phonon processes, after a fit of force constants to given forces (4 atoms, 3,249 three-phonon q-points): 2.1 min on 16 vCPUs (AMD EPYC).", "Together these used 2.3 vCPU-hours."]}}